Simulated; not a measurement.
{"conductor": "NiAl (CsCl type)", "space_group": "Pm-3m (221)", "shape": "a free-standing wire along [110]", "atoms_in_the_bare_cut's_repeat": "Al51Ni51", "nominal_diameter_nm_at_r²SCAN's_lattice": 1.94, "series": ["The wires of NiAl (CsCl type) along [110]"], "about": "The ballistic conductance counts the channels that are open along the current, with the atoms at rest. It's the most that this perfect periodic structure could pass, with ideal contacts, and isn't a resistivity: a real line conducts far less once it's longer than a mean free path, and roughness can scatter its surface's states most.", "method": "Plane-wave PAW DFT in VASP, in r²SCAN, PBEsol and RPBE, at 450 eV, with the datasets Al and Ni, about 11 Å of vacuum and no dipole correction. The structure is r²SCAN's, and in PBEsol and RPBE it's scaled evenly to that method's own bulk volume, without being relaxed again. The self-consistent run, which gives the work function, has a Gaussian smearing of 0.06 eV, and k-points that span 60 Å or more. In its fixed potential we took the bands and their slopes at 48 k-points in r²SCAN, on a mesh that is 3 times as fine near the Fermi level. Our own script then continued each level linearly across its cell of that mesh, found the chemical potential at 300 K, and averaged the number of open channels over the electrons' energies. The bulk's values are calculated likewise, along the same direction. The nominal diameter and cross-section are those of a cylinder that holds the conductor's atoms at the bulk's mean volume for an atom. The excess energy is at 0 K, over as much of the bulk crystal as its atoms make. 1 fΩ m² is 10⁻¹⁵ Ω m², and one quantum is 77.5 µS.", "structure_found_by": "Of the round cuts of about this diameter through the crystal, we took the one that breaks the fewest bonds for its girth and keeps near the formula, by a count of bonds and not by DFT. It keeps r²SCAN's bulk lattice along its axis, in the shortest repeat. PBEsol relaxed all its atoms, both as cut and from a shaken start with no symmetry. The shaken one ended no lower, to within 23 meV, so r²SCAN then relaxed the other. Longer repeats and other packings weren't searched, so it needn't be the lowest form, and a real wire might reconstruct or break up. r²SCAN's relaxation has 0.1 eV of smearing, and k-points that span 40 Å or more. With those it also tried a start with parallel moments and one with mixed signs. No moment of 0.1 μB stayed that lowers the cell by 3 meV, so the final runs start with no spin.", "tests": "Our sums gave free electrons' exact conductance within 1% in one, two and three dimensions, but they can miscount at a node or a small gap, usually upwards, unless the mesh there is very fine. Several metals' bulk conductances are within about 1% of those that a second code, our DFT code, gave by another method, and CoSi's and CuAl2's within 3%. A finer mesh moved most tested bulks' by at most about 1%. In six wires, of Cu, Ru, Mo, NiAl, CoSi and NbAs, a cutoff of 600 eV, 5 Å more vacuum or denser k-points in the self-consistent run moved r²SCAN's conductance by at most 1.3%, its excess energy by 0.2% and its work function by 0.09 eV (2%). Two other settings matter more. ", "lab_check": "The conductance hasn't been checked against measurements. The work functions missed our check, on 24 clean faces of ten elements, in films of 1.5 nm or more, against Derry, Kern and Worth's recommended values (as arXiv:1902.07811 quotes them). On average r²SCAN's were 0.28 eV (5.9%) off, PBEsol's 0.20 eV (4.2%) and RPBE's 0.41 eV (8.7%), mostly too low, where our mark was 5%. Their changes between faces were 38 to 43% off, against a mark of 35%, though about 89% had the right sign.", "results": {"r²SCAN": {"ballistic_conductance_along": {"[110]": {"in_quanta_of_2e2_over_h": 22.5, "per_area_of_the_cross_section_per_fOhm_m2": 0.59, "the_bulk's_per_fOhm_m2": 1.03, "over_the_bulk's": 0.574, "quanta_with_the_chemical_potential_shifted_by_eV": {"-0.2": 22.3, "-0.1": 22.9, "+0.1": 21.5, "+0.2": 23.1}, "conductivity_over_the_bulk's_if_all_states_had_one_lifetime": 0.33}}, "density_of_states_at_the_chemical_potential_per_eV_and_atom_of_the_conductor": 0.475, "the_bulk's_density_of_states": 0.391, "work_function_eV": 4.48, "excess_energy_eV_per_atom": 0.342, "excess_energy_per_nominal_surface_J_m2": 2.27}, "PBEsol": {"lengths_scaled_by": 1.0003, "ballistic_conductance_along": {"[110]": {"in_quanta_of_2e2_over_h": 22.3, "per_area_of_the_cross_section_per_fOhm_m2": 0.585, "the_bulk's_per_fOhm_m2": 1.03, "over_the_bulk's": 0.567, "quanta_with_the_chemical_potential_shifted_by_eV": {"-0.2": 23.1, "-0.1": 23.0, "+0.1": 22.1, "+0.2": 24.4}, "conductivity_over_the_bulk's_if_all_states_had_one_lifetime": 0.329}}, "density_of_states_at_the_chemical_potential_per_eV_and_atom_of_the_conductor": 0.491, "the_bulk's_density_of_states": 0.401, "work_function_eV": 4.5, "excess_energy_eV_per_atom": 0.345, "excess_energy_per_nominal_surface_J_m2": 2.29}, "RPBE": {"lengths_scaled_by": 1.0186, "ballistic_conductance_along": {"[110]": {"in_quanta_of_2e2_over_h": 22.3, "per_area_of_the_cross_section_per_fOhm_m2": 0.563, "the_bulk's_per_fOhm_m2": 0.997, "over_the_bulk's": 0.564, "quanta_with_the_chemical_potential_shifted_by_eV": {"-0.2": 23.8, "-0.1": 22.9, "+0.1": 22.9, "+0.2": 25.1}, "conductivity_over_the_bulk's_if_all_states_had_one_lifetime": 0.333}}, "density_of_states_at_the_chemical_potential_per_eV_and_atom_of_the_conductor": 0.524, "the_bulk's_density_of_states": 0.425, "work_function_eV": 4.32, "excess_energy_eV_per_atom": 0.286, "excess_energy_per_nominal_surface_J_m2": 1.83}}, "agreement_on_the_conductance_per_area": {"[110]": {"range_across_methods_as_percent_of_their_mean": 5, "it_is": "below the bulk's in every method"}}, "inside_the_wire": {"about": "In r²SCAN. The shares of the conductance along [110] weigh each state by its projections on the atoms' spheres, which favour d orbitals.", "a_bond_joins_atoms_of_the_ideal_cut_within_A": 2.97, "percent_of_the_bulk's_bonds_lost": 13, "mean_change_in_a_bond's_length_percent": -0.7, "widest_distance_across_between_nuclei_A": 18.7, "percent_of_atoms_that_lost_a_bond": 43, "percent_of_the_conductance_on_those": 44}, "structure_in_r²SCAN": {"repeat_A": [[4.0469, 0.0, 0.0]], "currents'_directions": {"[110]": [1.0, 0.0, 0.0]}, "atoms_A": [["Al", 2.023, 7.5, 13.707], ["Ni", 0.0, 7.5, 12.278], ["Al", 0.0, 9.493, 13.697], ["Al", 0.0, 5.507, 13.697], ["Ni", 2.023, 9.497, 12.267], ["Ni", 0.0, 7.5, 15.165], ["Ni", 2.023, 5.503, 12.267], ["Al", 2.023, 7.5, 10.849], ["Ni", 2.023, 9.514, 15.128], ["Ni", 2.023, 5.486, 15.128], ["Al", 0.0, 9.506, 10.844], ["Al", 0.0, 5.494, 10.844], ["Al", 2.023, 7.5, 16.566], ["Ni", 0.0, 7.5, 9.408], ["Al", 0.0, 9.522, 16.551], ["Al", 0.0, 5.478, 16.551], ["Al", 2.023, 11.503, 13.685], ["Al", 2.023, 3.497, 13.685], ["Ni", 0.0, 11.52, 12.267], ["Ni", 2.023, 9.504, 9.428], ["Ni", 2.023, 5.496, 9.428], ["Ni", 0.0, 3.48, 12.268], ["Ni", 0.0, 11.508, 15.088], ["Ni", 0.0, 3.492, 15.088], ["Al", 2.023, 11.495, 10.867], ["Al", 2.023, 3.505, 10.867], ["Ni", 0.0, 7.5, 17.95], ["Al", 2.023, 7.5, 8.014], ["Al", 2.023, 11.54, 16.552], ["Al", 2.023, 3.46, 16.552], ["Ni", 0.0, 11.56, 9.44], ["Ni", 2.023, 9.556, 17.982], ["Ni", 2.023, 5.445, 17.982], ["Ni", 0.0, 3.44, 9.44], ["Al", 0.0, 9.543, 7.992], ["Al", 0.0, 5.457, 7.992], ["Al", 0.0, 13.534, 13.681], ["Al", 0.0, 1.466, 13.681], ["Ni", 2.023, 13.534, 12.273], ["Ni", 2.023, 1.466, 12.273], ["Al", 2.023, 7.5, 19.414], ["Ni", 2.023, 13.506, 15.065], ["Ni", 2.023, 1.494, 15.065], ["Ni", 0.0, 11.526, 17.987], ["Ni", 0.0, 7.5, 6.635], ["Ni", 0.0, 3.473, 17.988], ["Al", 0.0, 13.536, 10.87], ["Al", 0.0, 1.464, 10.87], ["Al", 2.023, 11.506, 8.033], ["Al", 2.023, 3.495, 8.033], ["Al", 0.0, 9.49, 19.378], ["Al", 0.0, 5.51, 19.378], ["Ni", 2.023, 9.52, 6.627], ["Ni", 2.023, 5.48, 6.627], ["Al", 0.0, 13.48, 16.474], ["Al", 0.0, 1.519, 16.474], ["Ni", 2.023, 13.468, 9.483], ["Ni", 2.023, 1.532, 9.483], ["Al", 2.023, 11.609, 19.498], ["Al", 2.023, 3.391, 19.498], ["Ni", 0.0, 11.58, 6.577], ["Ni", 0.0, 3.42, 6.577], ["Ni", 2.023, 13.551, 17.949], ["Ni", 0.0, 7.5, 20.81], ["Ni", 2.023, 1.448, 17.949], ["Al", 0.0, 13.643, 7.914], ["Al", 0.0, 1.357, 7.914], ["Al", 2.023, 7.501, 5.205], ["Al", 2.023, 15.662, 13.702], ["Al", 2.023, -0.662, 13.702], ["Ni", 0.0, 15.47, 12.304], ["Ni", 2.023, 9.574, 20.904], ["Ni", 2.023, 5.426, 20.904], ["Ni", 0.0, -0.47, 12.303], ["Al", 0.0, 9.579, 5.088], ["Al", 0.0, 5.421, 5.088], ["Ni", 0.0, 15.454, 15.077], ["Ni", 0.0, -0.454, 15.076], ["Al", 2.023, 15.67, 10.898], ["Al", 2.023, -0.67, 10.897], ["Al", 0.0, 13.547, 19.35], ["Al", 0.0, 1.453, 19.35], ["Al", 2.023, 15.598, 16.5], ["Al", 2.023, -0.598, 16.5], ["Ni", 0.0, 15.443, 9.534], ["Ni", 2.023, 13.382, 6.683], ["Ni", 0.0, 11.427, 20.706], ["Ni", 0.0, 3.573, 20.706], ["Ni", 2.023, 1.617, 6.683], ["Ni", 0.0, -0.444, 9.534], ["Al", 2.023, 11.473, 5.156], ["Al", 2.023, 3.527, 5.156], ["Al", 2.023, 7.5, 22.203], ["Ni", 0.0, 7.501, 3.888], ["Al", 0.0, 9.509, 22.147], ["Al", 0.0, 5.492, 22.147], ["Ni", 2.023, 9.391, 3.891], ["Ni", 2.023, 5.61, 3.892], ["Ni", 0.0, 15.318, 17.769], ["Ni", 0.0, -0.318, 17.769], ["Al", 2.023, 15.467, 8.156], ["Al", 2.023, -0.467, 8.156]]}, "run_times": ["r²SCAN relaxation of a bulk crystal, in VASP, 2 runs (2 atoms): 11 to 27 s each on 16 vCPUs (AMD EPYC).", "r²SCAN bands of a bulk crystal, in VASP (2 atoms): 209 s on 16 vCPUs (AMD EPYC).", "PBEsol relaxation of a bulk crystal, in VASP, 2 runs (2 atoms): 7 to 8 s each on 16 vCPUs (AMD EPYC).", "PBEsol bands of a bulk crystal, in VASP (2 atoms): 84 s on 16 vCPUs (AMD EPYC).", "RPBE relaxation of a bulk crystal, in VASP, 2 runs (2 atoms): 8 to 10 s each on 16 vCPUs (AMD EPYC).", "RPBE bands of a bulk crystal, in VASP (2 atoms): 85 s on 16 vCPUs (AMD EPYC).", "PBEsol relaxation of a wire, in VASP, 2 runs (102 atoms): 10,202 to 12,398 s each on 32 vCPUs (AMD EPYC).", "r²SCAN relaxation of a wire, in VASP (102 atoms): 7,350 s on 32 vCPUs (Intel Xeon).", "r²SCAN single point of a wire, in VASP, 2 runs (102 atoms): 12,105 to 22,833 s each on 32 vCPUs (Intel Xeon).", "r²SCAN bands of a wire, in VASP (102 atoms): 20,946 s on 32 vCPUs (AMD EPYC).", "r²SCAN single point of a bulk crystal, in VASP (2 atoms): 70 s on 16 vCPUs (AMD EPYC).", "PBEsol bands of a wire, in VASP (102 atoms): 17,126 s on 32 vCPUs (AMD EPYC).", "PBEsol single point of a bulk crystal, in VASP (2 atoms): 37 s on 16 vCPUs (AMD EPYC).", "RPBE bands of a wire, in VASP (102 atoms): 20,568 s on 32 vCPUs (Intel Xeon).", "RPBE single point of a bulk crystal, in VASP (2 atoms): 34 s on 16 vCPUs (AMD EPYC)."]}